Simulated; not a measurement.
{"title": "NF₃ breaking its N–F bond, on bare Ni(100)", "sort": "an etchant's dissociation", "process": "chemical etching, by neutral molecules or atoms in a vacuum, with no ions, light or solvent", "equation": "the surface + NF₃(g) → 2 F (each on 2 Ni) + NF (on 4 Ni)", "notation": "A star marks an atom that is bound to the rest of the solid, a dot a dangling bond, and (g) one molecule or atom in the gas.", "surface": "bare Ni(100).", "molecules": ["NF₃, nitrogen trifluoride"], "series": [{"series": "A molecule breaks one of its bonds on a bare surface (the surface: bare Ni(100))", "what_changes": "the etchant", "here": "NF₃"}, {"series": "A molecule breaks one of its bonds on a bare surface (the etchant: NF₃)", "what_changes": "the surface and its site", "here": "bare Ni(100)"}], "method": {"slab": "The slab was cut from the bulk crystal, with 4 atomic layers. The lowest 2 are held at the bulk's places. For this record DFT relaxed all but the 32 held atoms of the slab's 64 (Ni₆₄), in a periodic cell of 9.80 by 9.80 Å at 90° (0.96 nm²) that is 22.5 Å high.", "dft": "Plane-wave PAW DFT, with a cutoff of 570 eV (around which the plane waves fade out), a 3×3 mesh of k-points centred on Γ, Gaussian smearing of 0.2 eV and a dipole correction. Each gas is one molecule in a box, at the same cutoff. Structures were converged on r²SCAN+rVV10's own forces, to 0.03 eV/Å unless a doubt says otherwise, by our optimiser, in which a learned potential only chooses the next point. Each energy is then a single point with a search for lower electronic states, magnetic ones included. That search keeps the metal's magnetic order.", "search": "Paths were searched with the potential PET-MAD (PET-MAD-S 1.6, learned from r²SCAN without spin), with D3(BJ) added. From 3 choices of reacting atoms it relaxed 112 poses with the bonds half made, tried to climb from 16 of them to saddles, and drove the bonds from 10 other starts, and found 11 paths, repeats included. The choices were of these sorts: with only F drawn to Ni; with F drawn to Ni and N to Ni. 2 of the lowest paths were then tried in DFT. The record gives one that runs downhill from the gas if there is one, and otherwise the lowest, preferring those without side reactions. A lower path, or another reaction altogether, may exist. Any barrier between the gas and the path's start wasn't searched for in DFT. Beside those counts, a second search from 40 new starts, with another learned potential, offered DFT no further path. The lowest product was sought from poses of the whole gas, and then by 595 relaxations in another learned potential, with the fragments set down at random sites or as in like cases' products. DFT relaxed 5 of the forms that those searches gave. The times that are listed leave out those searches' runs on the potentials.", "zero_point_terms": "They are harmonic, from the vibrations of 5 atoms at and around the reacting bonds, with all the others held.", "warnings": "The optimiser's points go through the program's interface for dynamics, which can warn of a trajectory's energy whenever the search jumps to an unrelated structure. A real change of electronic state at a given structure shows against its single point, and is then listed as a doubt."}, "known_errors": ["This sort of step hasn't been checked against measurements. Where 17 saddles from the same search were set against experiments, mostly for small molecules on silicon and metals, r²SCAN+rVV10's energy from the gas was off by 0.38 eV on average (70% of their mean size), and too low in 16. In a related check of 14 measured bonds of H, O, Cl and I atoms to metals, r²SCAN+rVV10 overbound by a mean 12% (28% in the four with a halogen), where RPBE erred by 5%.", "In a random 44 steps with a whole barrier, a harder search from another seed moved that by a mean 0.04 eV (3%), and lowered no highest saddle by over 0.05 eV, but in two it found only a barrier 0.3 or 0.5 eV (5 or 48%) higher. Of eight with a partial or stray path, it lowered one by 1.05 eV (75% of those barriers' mean). Of 11 with no barrier, it gave a saddle in one. ", "Energies are electronic ones, extrapolated to no smearing, with no zero-point, thermal or entropy terms and no spin–orbit coupling. They hold for this slab and coverage, and the slab's size wasn't varied for this case."], "doubts": ["Some of these results are doubtful; see the notes after them."], "reacting_bonds": {"mechanism_searched": "One N–F bond parts. The halves were drawn towards open atoms of the surface, but are free to end anywhere, or to part further.", "site_and_mechanism": "with only F drawn to Ni", "bonds_to_break": ["F66–N65"], "pairs_that_the_search_drew_together": ["Ni49–F66"]}, "outcome": "No barrier was found along this path. DFT followed it downhill to the reacted state. It starts 0.65 eV below the reactants apart, with the gas's nearest atom 1.8 Å from one of the surface's. That took a rough scan of the bonds' lengths out of a shallow minimum, which rose by no more than 0.01 eV. The lowest product found with no other bond of the gas parted is F (on 2 Ni) + NF₂ (on 2 Ni). At another site the product's fragments didn't hold, but parted further as DFT relaxed them, for a reaction energy of -7.49 eV in r²SCAN+rVV10.", "values": [{"quantity": "barrier from the path's start to its end", "definition": "No saddle was found, in r²SCAN+rVV10. The other methods didn't test that.", "eV": {"r²SCAN+rVV10": 0.0}}, {"quantity": "adsorption energy", "definition": "The energy of the path's start less that of the reactants apart. It's negative where the gas binds, before it reacts. Only places near the reacting sites were searched.", "eV": {"r²SCAN+rVV10": -0.65, "rev-vdW-DF2": -0.47, "RPBE": 0.18}, "zero_point_term_to_add_eV": {"r²SCAN+rVV10": -0.02}}, {"quantity": "reaction energy", "definition": "The energy of the path's end less that of the reactants apart. It's negative where the step releases energy. The product is the minimum in which this path ends, and may not be the lowest.", "eV": {"r²SCAN+rVV10": -7.24, "rev-vdW-DF2": -6.13, "RPBE": -5.09}, "zero_point_term_to_add_eV": {"r²SCAN+rVV10": -0.04}}, {"quantity": "reaction energy to the lowest product found, with no further reaction", "definition": "The energy of the same bond's splitting, to the lowest product of a separate search over sites and conformers, which a learned potential proposed and DFT relaxed. No path to that product was calculated. This case's series take this value. In it N65 is bonded to F68, F67, Ni58 and Ni59; F66 is bonded to Ni52 and Ni49. The path's own product is lower, but has reacted further.", "eV": {"r²SCAN+rVV10": -4.18, "rev-vdW-DF2": -3.34, "RPBE": -2.5}}], "states": {"about": "All of these are r²SCAN+rVV10's, unless a key names another method. An atom's number is its place in the cell, and a bonded neighbour is any atom within about 1.3 times the sum of the covalent radii, which at a saddle can be a mere contact. Energies count from the surface before the step, with any arriving gas far away. Atoms' moments are Hirshfeld's. Where a molecule has no bound empty level, its LUMO is a state of its box. A d band's centre is taken from 10 eV below the Fermi level to 5 eV above. The dipole is the whole cell's, and is positive where its positive end is on top.", "in_order": [{"state": "the surface before the step", "is": "a minimum", "bonded_neighbours_Å": {"Ni49": "8 Ni at 2.41 to 2.45"}, "bader_charges_e": {"Ni49": -0.01}, "moments_muB": {"cell": 48.78, "Ni49": 0.77}, "work_function_eV": 5.03, "d_band_centres_from_the_fermi_level_eV": {"Ni49": -1.77}, "cell's_moment_by_method_muB": {"r²SCAN+rVV10": 48.8, "rev-vdW-DF2": 42.5, "RPBE": 43.7}, "dipole_e_Å": 0.0}, {"state": "the arriving gas", "is": "a molecule of NF₃", "lengths_Å": {"F66–N65": 1.38}, "bonded_neighbours_Å": {"N65": "F67 1.38, F68 1.38, F66 1.38", "F66": "N65 1.38"}, "bader_charges_e": {"N65": 0.88, "F66": -0.29}, "homo_lumo_gap_eV": {"r²SCAN+rVV10": 8.08}}, {"state": "the path's start", "is": "a minimum", "energy_eV": -0.65, "lengths_Å": {"F66–N65": 1.42, "Ni49–F66": 2.9}, "bonded_neighbours_Å": {"Ni49": "8 Ni at 2.39 to 2.51", "N65": "F67 1.41, F68 1.41, F66 1.42, Ni61 1.85", "F66": "N65 1.42"}, "bader_charges_e": {"Ni49": 0.03, "N65": 0.66, "F66": -0.3, "sum over the atoms from the gas": -0.22}, "moments_muB": {"cell": 48.55, "Ni49": 0.81, "N65": -0.01, "F66": 0.0}, "work_function_eV": 4.94, "dipole_e_Å": 0.05, "other_bonds_since_the_reactants": "Ni61–N65 formed"}, {"state": "the path's end", "is": "a minimum", "energy_eV": -7.24, "lengths_Å": {"F66–N65": 3.12, "Ni49–F66": 1.95}, "bonded_neighbours_Å": {"Ni49": "F66 1.95, N65 1.96, 8 Ni at 2.44 to 2.55", "N65": "F67 1.46, Ni62 1.88, Ni61 1.91, Ni50 1.91, Ni49 1.96", "F66": "Ni53 1.90, Ni49 1.95"}, "bader_charges_e": {"Ni49": 0.48, "N65": -0.55, "F66": -0.69, "sum over the atoms from the gas": -2.27}, "moments_muB": {"cell": 49.06, "Ni49": 0.85, "N65": 0.06, "F66": 0.08}, "work_function_eV": 5.75, "dipole_e_Å": -0.37, "other_bonds_since_the_reactants": "Ni49–N65, Ni50–N65, Ni52–F68, Ni53–F66, Ni61–N65, Ni62–N65 and Ni64–F68 formed, and N65–F68 parted"}]}, "structures": {"about": "Positions in Å of the reacting groups and the atoms that hold them, with the vacuum along +z. The minima and saddles are r²SCAN+rVV10's. The slab is periodic in its plane, so two bonded atoms may be printed a cell apart.", "the path's start": "Ni49 4.94 4.90 11.17; Ni50 4.91 7.36 11.16; Ni52 4.91 2.44 11.15; Ni53 7.36 4.90 11.16; Ni61 2.43 4.90 11.38; Ni62 2.45 7.38 11.16; Ni64 2.45 2.41 11.16; N65 2.50 4.89 13.23; F66 3.79 5.02 13.83; F67 1.80 5.88 13.93; F68 2.04 3.74 13.90", "the path's end": "Ni49 4.88 4.91 11.30; Ni50 4.87 7.35 11.21; Ni52 4.94 2.40 11.26; Ni53 7.43 4.91 11.27; Ni61 2.44 4.94 11.21; Ni62 2.42 7.37 11.23; Ni64 2.38 2.47 11.27; N65 3.61 6.19 12.07; F66 6.21 4.57 12.69; F67 3.60 6.22 13.53; F68 3.66 2.25 12.68"}, "notes_on_the_results": {"doubts": ["By the path's end, N65–F68 parted too. The search didn't ask for that, and the energies include it."]}, "run_times": ["search for the step's paths with the learned potential PET-MAD and D3(BJ) (68 atoms): 3,102 s on 16 vCPUs (AMD EPYC).", "starts for a second search with the learned potential PET-MAD and D3(BJ) (68 atoms): 386 s on 8 vCPUs (AMD EPYC).", "searches for saddles and their ends with a learned potential, and not DFT (68 atoms): 76 s on one shared H100.", "r²SCAN+rVV10 relaxation, with the learned potential PET-MAD choosing the steps, 7 runs (64 to 68 atoms): 1,720 to 6,885 s each on 16 vCPUs (AMD EPYC, AMD EPYC 9755, Intel Xeon).", "r²SCAN+rVV10 single point, with a search for lower electronic states, 9 runs (64 to 68 atoms): 1,088 to 2,427 s each on 16 vCPUs (AMD EPYC, AMD EPYC 9755, Intel Xeon).", "r²SCAN+rVV10 relaxation of a molecule in the DFT code, with the learned potential PET-MAD choosing the steps (4 atoms): 17 s on 8 vCPUs (AMD EPYC).", "r²SCAN+rVV10 single point of a molecule in the DFT code, with a search for lower electronic states (4 atoms): 14 s on 8 vCPUs (AMD EPYC).", "r²SCAN+rVV10 search for saddles and their ends in the DFT code, with the learned potential PET-MAD choosing the steps (68 atoms): 28,403 s on 16 vCPUs (Intel Xeon).", "rev-vdW-DF2 single point, with a search for lower electronic states, 2 runs (64 to 68 atoms): 347 to 374 s each on 16 vCPUs (AMD EPYC 9755, Intel Xeon).", "RPBE single point, with a search for lower electronic states, 2 runs (64 to 68 atoms): 340 to 373 s each on 16 vCPUs (AMD EPYC 9755, Intel Xeon).", "rev-vdW-DF2 single point of a molecule in the DFT code, with a search for lower electronic states (4 atoms): 11 s on 8 vCPUs (AMD EPYC).", "RPBE single point of a molecule in the DFT code, with a search for lower electronic states (4 atoms): 6 s on 8 vCPUs (AMD EPYC).", "rev-vdW-DF2 single points on 2 structures in the DFT code, with a search for lower electronic states (68 atoms): 761 s on 16 vCPUs (Intel Xeon).", "RPBE single points on 2 structures in the DFT code, with a search for lower electronic states (68 atoms): 1,190 s on 16 vCPUs (Intel Xeon).", "r²SCAN+rVV10 force constants by finite differences in the DFT code, 3 runs (64 to 68 atoms): 1,493 to 4,206 s each on 16 vCPUs (AMD EPYC, Intel Xeon 6975P-C).", "r²SCAN+rVV10 force constants by finite differences in the DFT code (4 atoms): 47 s on 8 vCPUs (AMD EPYC)."]}